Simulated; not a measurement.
{"material": "amorphous In₅₈Ga₁₉Sn₁₆Ge₇ oxide", "family": "amorphous oxide semiconductors", "design": {"base": "In", "second": "Ge", "second_percent": 7, "third": "Ga", "third_percent": 19, "fourth": "Sn", "fourth_percent": 16}, "nominal_atomic_percent": {"Ga": 7.27, "Ge": 2.68, "In": 22.18, "O": 61.76, "Sn": 6.12}, "method": "One cell of this glass, which learned potentials quenched from the melt and DFT then relaxed. One cell's values scatter about the glass's. Springs kept the hot anions from pairing. So fast a quench leaves more disorder than a real glass has, and the composition may really crystallise or unmix. VASP then calculated the cells in r²SCAN+rVV10 at one k-point, without spin. A cell counts as relaxed if no force is over 0.15 eV/Å. A learned potential proposes how the ions follow a strain or a field, and directions in which it slides are pinned. That can leave one cell's modulus a fifth too high. The moduli are Voigt's averages, an upper bound. Neighbours are counted within 1.32 times the cation's usual distance to its three nearest anions, and their means are over the cations. The mean bond length averages each kind of bond's median. The formation energy is from the elements' crystals and molecules, whose runs had their own cutoff and k-meshes, with no correction. The electrons' responses are plain r²SCAN's. ε∞ is from our DFT code, by perturbation theory on a 3×3×3 mesh, with the cells as VASP had relaxed them. The ions' part of κ is VASP's, with Born charges from a finite field at one k-point. The spectrum is VASP's, of independent electrons on a 3×3×3 mesh, with the empty bands raised by HSE06's shift. Tauc's line is fitted where α is 30,000 to 200,000 per cm, and no gap is given where it ends well below the cells' lowest transitions. The index is at 633 nm, from our DFT code's ε∞, with that spectrum's dispersion.", "check_against_measurements": {"summary": "Against measurements on dense films and bulk glasses of oxides and oxynitrides, this method's mean error, and its root-mean-square error in a change, were: density 1% low and 5% (45 cases); Young's modulus 18% low and 21% (29 cases); index 1% high and 3% (34 cases); dielectric constant κ 3% low and 37% (76 cases); Tauc gap 13% low and 23% (31 cases, and 1 with no value). Over amorphous materials of all sorts, they were 1% high and 2% for 50 bond lengths, and 1% high and 13% for 53 coordination numbers. No formation energy or thermal conductivity was compared. Those cases had ε∞ from VASP's finite field at one k-point, so the index and κ with our DFT code's ε∞ haven't been compared with measurements.", "properties": {"density": {"bar": "met", "least_change_taken_as_resolved": "12%"}, "Young's modulus": {"bar": "missed, with an error in a change of 21% (23% among films), against a bar of 11% and 64% for predicting no change", "least_change_taken_as_resolved": "26%"}, "refractive index": {"bar": "missed, with an error in a change of 4.1% among films, against a bar of 3.5% and 19% for predicting no change", "least_change_taken_as_resolved": "7%"}, "dielectric constant κ": {"bar": "missed, with an error in a change of 37% (45% among films), against a bar of 15% and 90% for predicting no change", "least_change_taken_as_resolved": "57%"}, "mean bond length": {"bar": "missed, with an error in a change of 2.7% among films, against a bar of 2% and 22% for predicting no change", "least_change_taken_as_resolved": "4%"}, "mean coordination number": {"bar": "missed, with an error in a change of 13% (15% among films), against a bar of 10% and 69% for predicting no change", "least_change_taken_as_resolved": "17%"}}}, "atoms_in_the_cell": {"Ga": 8, "Ge": 2, "In": 22, "O": 61, "Sn": 6}, "density_g_per_cm3": 6.46, "youngs_modulus_gpa": 132.163, "mean_coordination": 5.421, "mean_bond_length_angstrom": 2.075, "formation_energy_ev_per_atom": -1.847, "static_dielectric_constant": 13.215, "refractive_index": 2.11, "bulk_modulus_gpa": 115.443, "shear_modulus_gpa": 50.475, "electronic_dielectric_constant": 4.224, "hse06_gap_between_levels_at_gamma_ev": 2.366, "failures": [], "structure_from_the_learned_potential": {"cubic_cell_side_angstrom": 10.831, "positions_angstrom": {"Ga": [[10.764, 8.65, 9.912], [9.807, 0.487, 0.453], [5.203, 5.917, 5.99], [10.227, 5.692, 9.066], [10.283, 10.679, 3.698], [0.14, 1.066, 6.911], [5.575, 10.604, 5.665], [5.88, 2.2, 2.396]], "Ge": [[4.167, 9.991, 1.669], [3.344, 3.698, 9.419]], "In": [[7.709, 7.407, 10.824], [6.784, 5.363, 8.381], [1.106, 6.342, 4.537], [2.431, 10.166, 9.518], [7.573, 2.237, 4.89], [0.715, 4.891, 1.243], [2.298, 1.826, 1.584], [5.305, 8.657, 8.524], [9.406, 7.641, 3.136], [7.585, 8.331, 5.675], [2.491, 7.013, 7.848], [8.792, 5.46, 5.817], [4.619, 2.561, 7.033], [3.543, 4.025, 3.886], [2.455, 0.723, 4.798], [8.394, 2.52, 8.194], [3.612, 8.476, 4.827], [0.046, 8.725, 6.476], [8.389, 3.552, 0.554], [0.496, 2.403, 9.68], [5.581, 0.962, 10.246], [1.683, 8.043, 1.896]], "O": [[2.74, 7.187, 3.499], [4.929, 5.537, 1.523], [6.668, 2.175, 0.784], [8.986, 8.731, 7.277], [0.184, 9.067, 3.072], [9.567, 10.047, 9.934], [9.062, 0.103, 2.067], [4.721, 2.644, 9.219], [1.25, 9.21, 0.21], [10.566, 2.981, 7.789], [0.175, 6.42, 2.582], [7.11, 0.953, 8.885], [7.531, 3.866, 9.483], [9.174, 0.757, 7.245], [4.411, 10.547, 8.951], [7.071, 9.032, 9.633], [3.496, 0.369, 0.541], [0.726, 1.084, 0.459], [1.697, 3.743, 2.831], [6.857, 3.555, 3.262], [4.095, 2.55, 2.425], [8.862, 5.722, 7.913], [3.9, 8.339, 1.241], [3.496, 8.012, 9.395], [0.998, 8.616, 8.396], [9.786, 7.135, 10.219], [5.246, 4.538, 7.173], [6.514, 0.893, 3.61], [9.984, 3.536, 2.057], [10.016, 7.176, 5.239], [2.459, 4.999, 5.52], [7.839, 6.38, 3.994], [10.502, 4.401, 10.329], [4.341, 7.411, 6.69], [5.93, 9.176, 4.388], [2.107, 6.343, 0.628], [5.052, 5.457, 4.239], [1.204, 0.733, 8.438], [1.826, 7.799, 5.962], [5.851, 10.393, 1.365], [3.754, 10.306, 5.886], [3.595, 5.4, 9.302], [3.346, 10.16, 3.204], [0.877, 5.657, 7.886], [0.496, 10.548, 5.546], [8.635, 9.543, 4.267], [7.966, 3.606, 6.349], [6.159, 1.406, 6.24], [9.471, 1.547, 4.36], [9.292, 1.958, 10.267], [2.602, 3.208, 7.882], [10.626, 4.505, 5.077], [7.812, 8.289, 1.884], [5.925, 6.73, 9.779], [6.487, 9.596, 7.004], [3.753, 2.351, 5.16], [7.825, 5.553, 1.158], [1.043, 2.241, 5.642], [6.898, 6.533, 6.482], [2.248, 3.271, 10.725], [1.038, 1.119, 3.227]], "Sn": [[0.011, 2.885, 3.76], [4.048, 6.614, 0.081], [8.16, 10.188, 8.382], [1.145, 3.992, 6.694], [7.3, 10.045, 2.768], [6.522, 5.493, 2.73]]}}, "structure_relaxed_by_dft": {"cubic_cell_side_angstrom": 10.812, "positions_angstrom": {"Ga": [[10.745, 8.631, 9.898], [9.788, 0.48, 0.45], [5.175, 5.89, 5.985], [10.21, 5.678, 9.056], [10.262, 10.662, 3.693], [0.131, 1.068, 6.893], [5.581, 10.606, 5.606], [5.876, 2.187, 2.402]], "Ge": [[4.157, 9.977, 1.665], [3.341, 3.71, 9.424]], "In": [[7.688, 7.394, 10.788], [6.759, 5.349, 8.366], [1.117, 6.325, 4.533], [2.433, 10.145, 9.494], [7.567, 2.241, 4.897], [0.734, 4.883, 1.24], [2.298, 1.814, 1.586], [5.281, 8.669, 8.46], [9.388, 7.613, 3.118], [7.571, 8.299, 5.659], [2.491, 7.005, 7.829], [8.786, 5.456, 5.812], [4.605, 2.507, 7.062], [3.545, 4.005, 3.902], [2.445, 0.712, 4.792], [8.373, 2.515, 8.186], [3.629, 8.451, 4.809], [0.046, 8.711, 6.46], [8.378, 3.544, 0.561], [0.504, 2.401, 9.66], [5.57, 0.955, 10.23], [1.684, 8.032, 1.896]], "O": [[2.747, 7.165, 3.485], [4.928, 5.519, 1.494], [6.677, 2.157, 0.793], [8.968, 8.708, 7.264], [0.175, 9.048, 3.047], [9.527, 10.014, 9.916], [9.026, 0.109, 2.067], [4.727, 2.661, 9.243], [1.257, 9.201, 0.214], [10.543, 2.979, 7.771], [0.18, 6.4, 2.58], [7.088, 0.958, 8.863], [7.531, 3.877, 9.48], [9.14, 0.751, 7.21], [4.394, 10.572, 8.877], [7.028, 9.024, 9.607], [3.503, 0.375, 0.522], [0.733, 1.077, 0.455], [1.7, 3.753, 2.852], [6.836, 3.557, 3.278], [4.086, 2.528, 2.439], [8.842, 5.736, 7.905], [3.924, 8.318, 1.241], [3.491, 8.033, 9.376], [0.99, 8.585, 8.377], [9.769, 7.11, 10.231], [5.226, 4.497, 7.161], [6.49, 0.872, 3.638], [9.964, 3.534, 2.063], [9.999, 7.164, 5.226], [2.484, 4.999, 5.542], [7.813, 6.38, 3.994], [10.497, 4.381, 10.315], [4.339, 7.408, 6.69], [5.908, 9.134, 4.342], [2.115, 6.339, 0.623], [5.03, 5.466, 4.219], [1.188, 0.716, 8.422], [1.834, 7.797, 5.939], [5.845, 10.385, 1.363], [3.76, 10.284, 5.863], [3.563, 5.417, 9.271], [3.305, 10.143, 3.186], [0.882, 5.646, 7.872], [0.499, 10.528, 5.524], [8.615, 9.522, 4.26], [7.973, 3.609, 6.348], [6.166, 1.415, 6.244], [9.452, 1.551, 4.358], [9.279, 1.954, 10.239], [2.583, 3.18, 7.903], [10.62, 4.505, 5.076], [7.785, 8.267, 1.869], [5.904, 6.713, 9.762], [6.487, 9.593, 6.957], [3.745, 2.333, 5.176], [7.82, 5.547, 1.165], [1.051, 2.242, 5.63], [6.873, 6.514, 6.477], [2.245, 3.283, 10.739], [1.028, 1.12, 3.216]], "Sn": [[0.011, 2.888, 3.76], [4.052, 6.622, 0.064], [8.131, 10.169, 8.352], [1.155, 3.984, 6.69], [7.282, 10.014, 2.762], [6.505, 5.492, 2.721]]}}, "run_times": ["r²SCAN response to a field in our DFT code, 4 runs (97 to 102 atoms): 28 to 37 s each on one H100."]}